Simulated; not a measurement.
{"material": "A free film of non-polar orthorhombic (Pbcn) ZrO2 with (101) faces, 3 layers of cations thick, at its crystal's own lattice, bare", "series": ["A free film of non-polar orthorhombic (Pbcn) ZrO2 with (101) faces, at its crystal's own lattice, bare. What changes is the thickness.", "A free film of ZrO2 with faces that come from the fluorite cube's {110}, 3 layers of cations thick, at its crystal's own lattice, bare. What changes is the phase and its face.", "A free film of a compound in the phase non-polar orthorhombic (Pbcn) with (101) faces, 3 layers of cations thick, at its crystal's own lattice, bare. What changes is the compound."], "method": "Plane-wave PAW DFT in VASP 6.6.1, with static nuclei and a 600 eV cutoff, on a neutral periodic film of Zr6O12 with 14 Å of vacuum and a dipole correction. It was cut from the crystal's r²SCAN+rVV10 structure (indexed on a cell of 5.029, 5.615 and 5.183 Å at 90.0°, 90.0° and 90.0°), with a face of 5.615 × 7.222 Å at 90.0°. Energies are on a 2×1 k-mesh that is shifted off Γ. Levels are on a 2×2 one with Γ, which can miss a band's edge, and so are HSE06's energies, as differences from r²SCAN+rVV10's. One-shot HSE06 is HSE06's energy and levels on r²SCAN+rVV10's orbitals, without self-consistency. There is no vibrational energy, substrate or electrode. The learned potential PET-MAD, with an electrostatic term of ours, relaxed 811 arrangements of a face on 3 cuts of the crystal, with the inside held, and then 60 whole films. It also relaxed 13 starts made from the forms that like films take at another thickness or strain, in a smaller cell or in a like compound. With steps from PET-MAD, r²SCAN+rVV10 relaxed 8 structures, and this is the lowest. The others ended +0.24, +0.48, +1.16, +1.17, +1.17, +2.41 and +2.41 eV from it. One that only DFT keeps may have little or no barrier against leaving its phase. No larger cell was searched, and no other phase unless this film or a like one fell into it. Every atom was free, with no symmetry. The other functionals' values are single points on that structure and on its crystal's. By our own marks, a film keeps its phase if at most a twentieth of its middle layers' bonds break, as few are new, and as vectors they lie within 0.35 Å of the crystal's on average. A bond that moves by over 1.2 Å counts as broken.", "known_errors": ["r²SCAN+rVV10's bare surface energies, as means over Wulff shapes, against 17 measured on oxides, nearly all by calorimetry on powders: 28% off on average (our mark is 25%), and 7 are too large in size; the changes between them are 79% off (mark 50%), and 37 of 49 go the right way. This missed our marks. The measurements disagree too: monoclinic ZrO2 has 3.45 J/m² by its heat of solution (Radha et al., 2009), and 1.93 by that of adsorbing water (Drazin and Castro, 2015).", "r²SCAN+rVV10's shifts of the outer atoms, against 18 from diffraction on TiO2, Al2O3, MgO and ZnO: 64% off on average (our mark is 40%), and 12 are too large in size; 16 of 18 have the right sign. This missed our marks.", "The crystals' ionisation energies in HSE06, one-shot or self-consistent, against 9 from photoemission on oxides and GaN: 7% off on average (our mark is 10%), and 3 are too large in size; the changes between them are 71% off (mark 50%), and 24 of 27 go the right way. This missed our marks.", "A search with twice the effort, from another seed, found a lower form, by over 0.02 J/m², in 0 of 40 bare films that keep their phase. The largest gain was 0.00 J/m², or 0% of their mean surface energy.", "The records give the forms so found, but a film with no such start may have missed as much.", "In PBEsol, Quantum ESPRESSO's energies for each area differ from VASP's by 1.1% on average, in 82 of our bare films.", "On average over the 319 of our bare ZrO2 films that had both, one-shot HSE06 differs from self-consistent HSE06 by 0.2% in the energy for each area, +0.05 eV (+0.6%) in the ionisation energy and +0.12 eV (+2.4%) in the gap."], "doubts": ["Some of these results are doubtful; see the notes after them."], "thickness_at_the_crystal's_density_nm": 0.54, "r²SCAN+rVV10_phase": "Of the 18 bonds that its middle has as cut, it has broken 12, and it has made 2 new. As vectors they lie 1.37 Å from the crystal's. The coordination there is 5.6. So it has left its phase, as it was cut.", "energies": {"about": "The film's energy over that of its crystal, for the area of its two faces, so it's their mean.", "excess_energy_J_per_m2": {"r²SCAN+rVV10": 1.437, "r²SCAN": 1.236, "PBEsol": 1.14, "LDA": 1.365, "one-shot HSE06": 1.134, "HSE06": 1.131, "spread_as_percent_of_the_main_value": 21}, "the_compound's_usual_phase": "monoclinic (P2₁/c)", "the_film's_energy_over_that_phase's_crystal_meV_per_cation": {"r²SCAN+rVV10": 1355.2, "r²SCAN": 1168.9, "PBEsol": 1121.1, "LDA": 1349.9, "one-shot HSE06": 1065.3, "HSE06": 1066.1}, "its_own_crystal's_part_of_that_meV_per_cation": {"r²SCAN+rVV10": 142.5, "r²SCAN": 125.9, "PBEsol": 159.5, "LDA": 198.1, "one-shot HSE06": 108.6, "HSE06": 112.1}}, "r²SCAN+rVV10_stress": {"about": "The film's stress beyond its crystal's, as the mean of its two faces. It's positive where a face would shrink, and x is along the cell's first axis.", "excess_stress_N_per_m": {"xx": 0.51, "yy": 4.92, "xy": 0.08}}, "levels_eV": {"the_top's_vacuum_over_the_bottom's": {"r²SCAN+rVV10": 0.06, "r²SCAN": 0.07, "PBEsol": 0.03, "LDA": 0.03, "HSE06": 0.09}, "about_the_edges": "Against the vacuum beside each face. The film's own edges are its last filled and first empty levels, wherever in the film they lie.", "the_film's_own_edges": {"r²SCAN+rVV10": {"top": {"ionisation_energy": 7.0, "electron_affinity": 2.67}, "bottom": {"ionisation_energy": 6.94, "electron_affinity": 2.61}, "gap": 4.33}, "one-shot HSE06": {"top": {"ionisation_energy": 7.76, "electron_affinity": 2.24}, "bottom": {"ionisation_energy": 7.7, "electron_affinity": 2.18}, "gap": 5.52}, "HSE06": {"top": {"ionisation_energy": 7.74, "electron_affinity": 2.33}, "bottom": {"ionisation_energy": 7.65, "electron_affinity": 2.24}, "gap": 5.41}}}, "r²SCAN+rVV10_structure": {"about": "Coordinations are Hoppe's effective ones, with their weighted bond lengths. An anion's charge is Bader's, with its hydrogens'. A face's anions are those down to 1.2 Å under its outer layer of cations.", "space_group_within_0.05_A": "P1", "its_cut_leaves_two_like_faces": true, "the_crystal": {"coordination": 5.7, "bond_A": 2.096, "bader_charge_e": 2.69, "anions": ["8 O on 3 cations at 2.11 Å, -1.34 e"]}, "layers_of_cations_from_the_top": {"coordination": [4.0, 5.6, 5.4], "bond_A": [2.004, 2.102, 2.117], "bader_charge_e": [2.58, 2.64, 2.62]}, "spacings_between_them_A": [2.238, 1.188], "their_changes_from_the_crystal's_percent": [24.0, -34.2], "each_face's_anions_and_any_foreign_ones_inside": {"top": ["4 O on 2 cations at 1.99 Å, -1.27 e"], "bottom": ["1 O on 2 cations at 2.09 Å, -1.33 e", "4 O on 3 cations at 2.13 Å, -1.32 e"]}, "cell_A": [[5.615, 0.0, 0.0], [0.0, 7.222, 0.0], [0.0, 0.0, 19.1]], "fractional_positions": {"O": "0.2439 0.6523 0.6332; 0.1890 0.1465 0.6146; 0.6444 0.3556 0.5741; 0.8338 0.7955 0.5499; 0.1365 0.4590 0.5031; 0.3546 0.8205 0.4938; 0.0027 0.0774 0.4770; 0.5715 0.1250 0.4459; 0.6391 0.5419 0.4371; 0.0213 0.7889 0.3918; 0.2059 0.3248 0.3740; 0.4686 0.8286 0.3668", "Zr": "0.3042 0.4018 0.5941; 0.1507 0.8790 0.5775; 0.8019 0.3271 0.4850; 0.7283 0.8512 0.4524; 0.2845 0.5886 0.4099; 0.2575 0.0461 0.4031"}}, "notes_on_the_results": {"doubts": ["ZrO2's free Pbcn crystal isn't quite a minimum in r²SCAN+rVV10. ", "This film has left the phase that it was cut from, so its values are those of what it became, and its energy for each area isn't that phase's surface energy. "]}, "run_times": ["a crystal's r²SCAN+rVV10 relaxation in VASP, with steps from PET-MAD, 10 runs (12 to 24 atoms): 274 to 1,537 s each on 16 vCPUs (AMD EPYC, Intel Xeon).", "a search of the faces with the learned potential PET-MAD, 4 runs (18 atoms): 128 to 218 s each on 16 vCPUs (AMD EPYC, Intel Xeon).", "a film's r²SCAN+rVV10 relaxation in VASP, with steps from PET-MAD, 12 runs (18 atoms): 261 to 2,187 s each on 8 vCPUs (AMD EPYC).", "relaxations with the learned potential PET-MAD, 3 runs (18 atoms): 32 to 53 s each on 8 vCPUs (AMD EPYC, Intel Xeon).", "a film's single points in VASP, in r²SCAN+rVV10, r²SCAN, PBEsol and the LDA, with Bader's charges by critic2 (18 atoms): 365 s on 8 vCPUs (AMD EPYC).", "a film's one-shot HSE06 single point in VASP, after one in r²SCAN+rVV10 (18 atoms): 152 s on 16 vCPUs (AMD EPYC).", "a film's HSE06 single point in VASP, after one in r²SCAN+rVV10 (18 atoms): 646 s on 16 vCPUs (AMD EPYC).", "a crystal's single points in VASP, in r²SCAN+rVV10, r²SCAN, PBEsol and the LDA, with Bader's charges by critic2 (12 atoms): 175 s on 8 vCPUs (Intel Xeon).", "a crystal's one-shot HSE06 single point in VASP, after one in r²SCAN+rVV10, 3 runs (12 atoms): 156 to 199 s each on 8 vCPUs (AMD EPYC, Intel Xeon).", "a crystal's HSE06 single point in VASP, after one in r²SCAN+rVV10, 3 runs (12 atoms): 838 to 1,148 s each on 32 vCPUs (AMD EPYC, Intel Xeon).", "a crystal's single points in VASP, in r²SCAN+rVV10, r²SCAN, PBEsol and the LDA, with Bader's charges by critic2, 2 runs (12 atoms): 179 to 256 s each on 16 vCPUs (AMD EPYC).", "a crystal's r²SCAN+rVV10 relaxation in VASP, with steps from PET-MAD, 2 runs (12 atoms): 330 to 446 s each on 8 vCPUs (Intel Xeon)."]}